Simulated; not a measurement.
{"property": "hyperfine couplings of a paramagnetic defect, as ESR and ENDOR would see them", "host": "4H-SiC", "formula": "SiC", "defect": "O on a site of C next to a vacancy of C", "symbol": "O_C–v_C", "charge": 1, "spin_S": "1/2", "lies_on": "the hexagonal site of C and the quasi-cubic site of C", "method": "Every coupling is calculated by DFT, and not measured, in the plane-wave PAW program VASP 6.6.1 (a patched build), with the tensors as in Szász, Hornos, Marsman and Gali (Phys. Rev. B 88, 075202). Each is under its method's name: the screened hybrid HSE06; DD-PBE0, an unscreened hybrid with a share of 1/ε∞ = 0.151 of exact exchange (with ε∞ from r²SCAN in our DFT code); the meta-GGA r²SCAN; or the GGA PBEsol. With less exact exchange a trapped carrier tends to spread further. The cell has 160 sites, on r²SCAN's lattice from our DFT code, with the Γ point alone, a cutoff of 400 eV and the PAW files C, O and Si_GW. The starting structure and the spin came from an earlier search over sites, shapes and spins, in r²SCAN and HSE06 in our DFT code. HSE06 relaxed it at that spin, aiming at forces under 0.05 eV/Å. Each method was then made self-consistent at that one structure and spin, from HSE06's orbitals. To show the one k-point's error, which is probably smaller in the hybrids, PBEsol was also run on a 2×2×2 Monkhorst–Pack mesh. The contact term includes VASP's perturbative term for the core's polarisation at C and O, which VASP finds with a GGA's potential in every method. It leaves out the frozen core's polarisation at Si. The calculation is scalar-relativistic, with no spin–orbit coupling, and so has no g shift and no orbital term. It has no vibrations either. Nuclear spins, moments and abundances are from EasySpin's table, after Stone (IAEA INDC(NDS)-0658 and 0650).", "lab_check": "For nuclei other than transition-metal guests' own, the method passed its check against 73 measured couplings of 45 centres: HSE06's median error in a coupling's size was 7%, with 65 within 30%. DD-PBE0's was 7%, r²SCAN's 10% and PBEsol's 19%. HSE06's median error in 16 measured quadrupole couplings' sizes was 8%, and 58 of 71 centres had the point group of their source's model. Signs weren't checked, and many of the measured values were read from abstracts or from others' tables. Another 8 measured centres have no finished calculation.", "known_error": "In tests in HSE06 on a few centres, the largest coupling of the atom with the most spin changed by up to 7% in a cell twice as large (5 centres, in SiC, AlN, Si₃N₄ and HfO₂), by up to 3% with a higher cutoff and finer grids (9 centres), and by under 1% when relaxed further (10). In the first two of those tests, weaker couplings changed by up to 11% and 6%. All of those were at the Γ point. For five more centres in smaller cells of InGaZnO₄, In₂O₃ and ZnO, three of them at a mean-value point, the higher cutoff and finer grids changed none by over 4%. In narrower gaps the spin reaches further, and the errors are larger: for Se⁺ in Si, in PBEsol, 512 sites on a mesh changed the nearest Si's coupling by about 20%, and a weaker one by over a factor of two. Each PAW file was tested on a few small radicals or free ions, against all-electron X2C in PySCF in the same functional, with the coupling's operator by our own code. Each isotope below has VASP's error in a for the worst test with s-like spin, and for the worst with pure p or d spin, whose a comes from polarisation alone, where there was such a test. Those errors are percentages of the all-electron HSE06 value, and a positive one lies on the side away from zero. With p or d spin, much of r²SCAN's and PBEsol's difference from HSE06 in a is this error in the core's treatment, so b and the atoms' spins compare the functionals more fairly. The field gradients weren't tested in that way. Quadrupole couplings of B, Zn, Ga, Ge and In may be somewhat off. Searching 61 defects again, with three times the random moves, found a lower state at 7 of their 183 stable charges (4%).", "definitions": "Couplings are for H = S·A·I, with the state's whole spin S, and include the sign of the isotope's magnetic moment. The isotropic part a is the contact term. The axial part b is half of the dipolar principal value of largest size, so an axial tensor has a + 2b along its axis and a − b across it. At g = 2, 28.0 MHz splits a line by 1 mT. Vzz is the electric field gradient's principal value of largest size, and η is |Vxx − Vyy|/|Vzz|. In the methods other than HSE06, b and Vzz are from the principal values whose axes lie nearest to HSE06's. An atom's spin is the net spin, in electrons, of all the space that is nearer to it than to any other atom, so a vacancy's is shared among its neighbours. The parts by angular momentum are those within its PAW sphere, which misses much of a diffuse orbital and can take in some of a neighbour's. Places are in Å from the defect's middle. They and the axes are in the Cartesian frame of the primitive cell below. A small v is a vacancy.", "structure_in_HSE06": {"in_words": "One O lies 0.32 Å from a 4-fold site of C, with 3 Si at 1.84 to 1.85 Å. A 4-fold site of C is empty, 3.35 Å from the O. Of the host's other atoms, these have drawn together: Si–Si from 3.08 to 2.35 Å.", "atoms_as_element_x_y_z_spin": ["O 0.76 -0.44 1.42 0.00", "Si 0.27 -0.16 -1.33 0.10", "Si -0.80 0.46 1.79 0.00", "Si 2.33 0.47 1.79 0.00", "Si 0.76 -2.25 1.78 0.00", "Si -2.25 -0.54 -0.74 0.23", "Si -0.67 2.23 -0.73 0.23", "Si -0.65 0.37 -3.42 0.02"]}, "spin_on_all_atoms_by_element": {"HSE06": {"C": 0.34, "O": 0.0, "Si": 0.66}, "DD-PBE0": {"C": 0.35, "O": 0.0, "Si": 0.65}, "r²SCAN": {"C": 0.35, "O": 0.0, "Si": 0.65}, "PBEsol": {"C": 0.37, "O": 0.0, "Si": 0.64}, "PBEsol on the mesh": {"C": 0.36, "O": 0.0, "Si": 0.64}}, "isotopes": {"¹⁷O": {"I": "5/2", "γ/2π_MHz/T": -5.774, "Q_barn": -0.0256, "natural_abundance_percent": 0.038, "tests_on_radicals": {"with s-like spin": {"all_electron_a_in_HSE06_MHz": -275, "VASP's_error_percent": {"HSE06": 3, "r²SCAN": 15, "PBEsol": 6}}, "with pure p spin": {"all_electron_a_in_HSE06_MHz": -58.8, "VASP's_error_percent": {"HSE06": 5, "r²SCAN": 69, "PBEsol": 19}}, "VASP's_error_in_b_in_HSE06_percent": 2}}, "²⁹Si": {"I": "1/2", "γ/2π_MHz/T": -8.465, "natural_abundance_percent": 4.6832, "tests_on_radicals": {"with s-like spin": {"all_electron_a_in_HSE06_MHz": -416, "VASP's_error_percent": {"HSE06": 1, "r²SCAN": -5, "PBEsol": 2}}, "with pure p spin": {"all_electron_a_in_HSE06_MHz": -145, "VASP's_error_percent": {"HSE06": 3, "r²SCAN": -15, "PBEsol": 8}}, "VASP's_error_in_b_in_HSE06_percent": -1}}, "¹³C": {"I": "1/2", "γ/2π_MHz/T": 10.708, "natural_abundance_percent": 1.07, "tests_on_radicals": {"with s-like spin": {"all_electron_a_in_HSE06_MHz": 288, "VASP's_error_percent": {"HSE06": 1, "r²SCAN": 9, "PBEsol": 5}}, "with pure p spin": {"all_electron_a_in_HSE06_MHz": 83.2, "VASP's_error_percent": {"HSE06": 5, "r²SCAN": 40, "PBEsol": 19}}, "VASP's_error_in_b_in_HSE06_percent": 3}}}, "about_the_shells": "No symmetry was imposed on the runs. The approximate point group has those of the crystal's operations that keep the nearby atoms within 0.07 Å (0.2 Å in a flexible network, if its bonds match), and the main spins and their couplings within 15%, in HSE06 or on a mesh if one was run. Spins and tensors are averaged over it, since the supercell and its k-point often have less symmetry than the defect. Where they split like nuclei by more than that, the group found is too low. A shell is the nuclei of one element that lie about as far from the defect's middle and whose principal values match within about 5% of the largest, by symmetry or by chance. Its values are their mean, and its place, neighbours and axis are those of one of them. Only the defect's own atoms, those with the most spin and the most strongly coupled are given, and none that lies nearly as close to the defect's image in the next cell. The values are for one frozen structure, whose spin can be gathered on fewer atoms than ESR finds. A real centre that hops or tunnels between like distortions shows their average, and one on another of the host's sites may differ.", "approximate_point_group": "Cs", "shells": [{"nucleus": "¹⁷O", "count": 1, "role": "the defect's own", "place_Å": "0.76 -0.44 1.42", "from_the_nearest_atom_with_the_most_spin_Å": 3.71, "neighbours": "3 Si at 1.84 to 1.85 Å", "spin_on_each_atom": {"HSE06": -0.004, "DD-PBE0": -0.004, "r²SCAN": -0.004, "PBEsol": -0.002, "PBEsol on the mesh": -0.002}, "spin_in_its_sphere_in_HSE06": {"p": -0.002}, "isotropic_a_MHz": {"HSE06": 4.2, "DD-PBE0": 3.54, "r²SCAN": 4.4, "PBEsol": 2.38, "PBEsol on the mesh": 2.4}, "core's_part_of_a_in_HSE06_MHz": -0.3, "axial_b_MHz": {"HSE06": 0.3, "DD-PBE0": 0.23, "r²SCAN": 0.32, "PBEsol": 0.12, "PBEsol on the mesh": 0.12}, "principal_values_in_HSE06_MHz": [4.79, 3.92, 3.89], "axis_of_b_in_HSE06": "0.16 -0.09 0.98", "quadrupole_coupling_eQVzz/h_MHz": {"HSE06": 6.37, "DD-PBE0": 6.28, "r²SCAN": 6.29, "PBEsol": 5.98, "PBEsol on the mesh": 6.08}, "η_in_HSE06": 0.01}, {"nucleus": "²⁹Si", "count": 2, "role": "the one with the most spin in HSE06", "place_Å": "-2.25 -0.53 -0.73", "neighbours": "3 C at 1.87 to 1.91 Å and 1 Si at 2.62 Å", "spin_on_each_atom": {"HSE06": 0.229, "DD-PBE0": 0.221, "r²SCAN": 0.227, "PBEsol": 0.201, "PBEsol on the mesh": 0.202}, "spin_in_its_sphere_in_HSE06": {"s": 0.025, "p": 0.088, "d": 0.006}, "isotropic_a_MHz": {"HSE06": -221, "DD-PBE0": -210, "r²SCAN": -236, "PBEsol": -194, "PBEsol on the mesh": -199}, "axial_b_MHz": {"HSE06": -30.1, "DD-PBE0": -29.0, "r²SCAN": -29.3, "PBEsol": -26.0, "PBEsol on the mesh": -26.0}, "principal_values_in_HSE06_MHz": [-281, -192, -189], "axis_of_b_in_HSE06": "0.87 0.37 -0.32"}, {"nucleus": "²⁹Si", "count": 1, "place_Å": "0.27 -0.16 -1.33", "from_the_nearest_atom_with_the_most_spin_Å": 2.62, "neighbours": "2 C at 2.02 to 2.03 Å and 3 Si at 2.35 to 2.63 Å", "spin_on_each_atom": {"HSE06": 0.102, "DD-PBE0": 0.106, "r²SCAN": 0.099, "PBEsol": 0.114, "PBEsol on the mesh": 0.114}, "spin_in_its_sphere_in_HSE06": {"s": -0.01, "d": 0.03}, "isotropic_a_MHz": {"HSE06": 95.9, "DD-PBE0": 79.2, "r²SCAN": 87.2, "PBEsol": 39.4, "PBEsol on the mesh": 38.9}, "axial_b_MHz": {"HSE06": -8.32, "DD-PBE0": -7.92, "r²SCAN": -8.76, "PBEsol": -6.88, "PBEsol on the mesh": -7.32}, "principal_values_in_HSE06_MHz": [110, 98.6, 79.3], "axis_of_b_in_HSE06": "0.50 0.87 0.00"}, {"nucleus": "¹³C", "count": 2, "place_Å": "0.68 -2.14 -1.46", "from_the_nearest_atom_with_the_most_spin_Å": 3.42, "neighbours": "4 Si at 1.87 to 2.03 Å", "spin_on_each_atom": {"HSE06": 0.052, "DD-PBE0": 0.052, "r²SCAN": 0.053, "PBEsol": 0.052, "PBEsol on the mesh": 0.05}, "spin_in_its_sphere_in_HSE06": {"s": 0.005, "p": 0.029}, "isotropic_a_MHz": {"HSE06": 35.2, "DD-PBE0": 33.8, "r²SCAN": 39.0, "PBEsol": 31.2, "PBEsol on the mesh": 34.7}, "core's_part_of_a_in_HSE06_MHz": -5.13, "axial_b_MHz": {"HSE06": 5.08, "DD-PBE0": 5.09, "r²SCAN": 5.23, "PBEsol": 5.0, "PBEsol on the mesh": 4.63}, "principal_values_in_HSE06_MHz": [45.3, 30.2, 29.9], "axis_of_b_in_HSE06": "-0.07 0.97 0.24"}, {"nucleus": "¹³C", "count": 2, "place_Å": "0.79 3.15 -1.43", "from_the_nearest_atom_with_the_most_spin_Å": 1.87, "neighbours": "4 Si at 1.87 to 1.90 Å", "spin_on_each_atom": {"HSE06": 0.054, "DD-PBE0": 0.054, "r²SCAN": 0.054, "PBEsol": 0.053, "PBEsol on the mesh": 0.055}, "spin_in_its_sphere_in_HSE06": {"s": 0.004, "p": 0.027}, "isotropic_a_MHz": {"HSE06": 25.7, "DD-PBE0": 24.2, "r²SCAN": 30.3, "PBEsol": 21.5, "PBEsol on the mesh": 22.9}, "core's_part_of_a_in_HSE06_MHz": -5.17, "axial_b_MHz": {"HSE06": 5.34, "DD-PBE0": 5.33, "r²SCAN": 5.55, "PBEsol": 5.16, "PBEsol on the mesh": 5.28}, "principal_values_in_HSE06_MHz": [36.4, 20.4, 20.2], "axis_of_b_in_HSE06": "0.55 0.83 -0.09"}, {"nucleus": "²⁹Si", "count": 2, "place_Å": "-3.86 -3.13 -0.79", "from_the_nearest_atom_with_the_most_spin_Å": 3.06, "neighbours": "4 C at 1.88 to 1.90 Å", "spin_on_each_atom": {"HSE06": 0.015, "DD-PBE0": 0.016, "r²SCAN": 0.016, "PBEsol": 0.016, "PBEsol on the mesh": 0.016}, "spin_in_its_sphere_in_HSE06": {"s": 0.003, "p": 0.006, "d": 0.003}, "isotropic_a_MHz": {"HSE06": -20.4, "DD-PBE0": -20.4, "r²SCAN": -22.0, "PBEsol": -20.8, "PBEsol on the mesh": -22.1}, "axial_b_MHz": {"HSE06": -2.44, "DD-PBE0": -2.43, "r²SCAN": -2.53, "PBEsol": -2.35, "PBEsol on the mesh": -2.36}, "principal_values_in_HSE06_MHz": [-25.3, -18.2, -17.6], "axis_of_b_in_HSE06": "0.87 0.29 -0.39"}, {"nucleus": "¹³C", "count": 2, "place_Å": "-2.28 -0.46 1.15", "from_the_nearest_atom_with_the_most_spin_Å": 1.89, "neighbours": "4 Si at 1.86 to 1.90 Å", "spin_on_each_atom": {"HSE06": 0.018, "DD-PBE0": 0.018, "r²SCAN": 0.017, "PBEsol": 0.018, "PBEsol on the mesh": 0.019}, "spin_in_its_sphere_in_HSE06": {"s": 0.001, "p": 0.008}, "isotropic_a_MHz": {"HSE06": 6.8, "DD-PBE0": 6.46, "r²SCAN": 7.94, "PBEsol": 5.72, "PBEsol on the mesh": 5.51}, "core's_part_of_a_in_HSE06_MHz": -1.56, "axial_b_MHz": {"HSE06": 1.93, "DD-PBE0": 1.92, "r²SCAN": 1.93, "PBEsol": 1.86, "PBEsol on the mesh": 1.99}, "principal_values_in_HSE06_MHz": [10.7, 5.09, 4.65], "axis_of_b_in_HSE06": "-0.62 -0.33 0.71"}, {"nucleus": "²⁹Si", "count": 2, "caution": "Some of these results are doubtful; see the notes after them.", "place_Å": "-2.30 4.89 -0.79", "from_the_nearest_atom_with_the_most_spin_Å": 3.12, "neighbours": "4 C at 1.88 to 1.93 Å", "spin_on_each_atom": {"HSE06": 0.006, "DD-PBE0": 0.006, "r²SCAN": 0.005, "PBEsol": 0.006, "PBEsol on the mesh": 0.008}, "spin_in_its_sphere_in_HSE06": {"p": 0.002, "d": 0.001}, "isotropic_a_MHz": {"HSE06": -6.51, "DD-PBE0": -6.68, "r²SCAN": -7.26, "PBEsol": -7.22, "PBEsol on the mesh": -12.3}, "axial_b_MHz": {"HSE06": -1.03, "DD-PBE0": -1.04, "r²SCAN": -1.0, "PBEsol": -1.05, "PBEsol on the mesh": -0.96}, "principal_values_in_HSE06_MHz": [-8.58, -5.52, -5.45], "axis_of_b_in_HSE06": "0.05 0.98 0.21", "notes_on_the_results": {"caution": ["Between the one k-point and the mesh, PBEsol differs by over a third in this shell's largest hyperfine coupling, so every method is rough there."]}}], "agreement_between_methods": {"about": "Each is against HSE06. The overlap is 1 − Σ|s − s′|/Σ(|s| + |s′|) over all atoms, and is 1 where their spins are the same. The counts and the mean are over the shells above that have a principal value of 5 MHz or more in HSE06, and the mean is of the changes' sizes, in the principal value whose axis lies nearest to that of HSE06's largest.", "DD-PBE0": {"overlap_of_the_atoms'_spins": 0.98, "shells_with_the_same_sign_of_a": "7 of 7", "same_strongest_shell": true, "mean_change_in_the_largest_principal_value_percent": 5}, "r²SCAN": {"overlap_of_the_atoms'_spins": 0.99, "shells_with_the_same_sign_of_a": "7 of 7", "same_strongest_shell": true, "mean_change_in_the_largest_principal_value_percent": 9}, "PBEsol": {"overlap_of_the_atoms'_spins": 0.94, "shells_with_the_same_sign_of_a": "7 of 7", "same_strongest_shell": true, "mean_change_in_the_largest_principal_value_percent": 16}}, "host_crystal": {"space_group": "P6_3mc", "primitive_cell_Å": ["3.0779 0.0000 0.0000", "-1.5390 2.6655 0.0000", "0.0000 0.0000 10.0772"], "supercell_matrix": [[0, 4, 0], [2, -1, -1], [-5, -2, 0]], "nearest_image_Å": 12.3}, "run_times": ["a rough start in PBEsol or PBEsol+U, an HSE06 relaxation, and the couplings in HSE06 and then in the three other methods, and in PBEsol on a mesh, in VASP (159 atoms): 3,852 s on 16 vCPUs (AMD EPYC)."]}